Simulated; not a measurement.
{"formula": "FeCo2RhN", "space_group": "P4/mmm", "property": "Bader charges", "method": {"name": "r²SCAN, with Bader's analysis of the density", "program": "our DFT code", "known_error": "In our tests on over 100 crystals, our DFT code's and VASP's mean charges of an element differed by 0.01 e in the median, and by about 0.3 e at most, in perchlorates, where our DFT code's match a calculation with all the electrons."}, "notes": ["A Bader charge is not an oxidation state: in a salt it's usually smaller, and in an alloy it also counts how the atoms share the space.", "Our own script averages the atoms' charges, and gives any maximum of the density on a bond between two like atoms of a non-metal or metalloid to those atoms.", "Electrons between the atoms, as in an electride, count as an atom's unless the density has a maximum there.", "The remaining notes are on the crystal's structure and ground state.", "r²SCAN can give a metal moments that are too large, or that the real one lacks, and can choose the wrong order."], "caution": "The crystal's structure or ground state is in some doubt; see the notes after the results.", "structure": {"cell": {"a": 3.743, "c": 3.878}, "sites": [["Fe", "1a", 0, 0, 0], ["Co", "2e", 0, 0.5, 0.5], ["Rh", "1c", 0.5, 0.5, 0], ["N", "1b", 0, 0, 0.5]], "relaxed_in": "r²SCAN", "starting_structure": "a calculated one from the Alexandria database"}, "values": {"mean_charges_e": {"Fe": 0.88, "Co": 0.56, "Rh": -0.56, "N": -1.43}, "mean_basin_volumes_Å3": {"Fe": 9.5, "Co": 9.9, "Rh": 16.9, "N": 8.1}}, "ground_state": {"method": "r²SCAN", "program": "our DFT code", "energy_above_hull_meV_per_atom": 56, "magnetic_order": "ferromagnetic"}, "notes_on_the_results": {"notes": ["The remaining notes are on the crystal's structure and ground state.", "The ground state leaves out spin–orbit coupling, which is strong on Rh, and can change or remove the moments, and with them the order and any gap."]}, "run_times": {"this_property": ["Our DFT code, r²SCAN single point with Bader charges (5 atoms, 1,568 k-points, spin-polarised): 49 s on 4 vCPUs (AMD EPYC)."]}}